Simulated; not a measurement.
{"material": "amorphous Hf₅₆La₃₇Si₇ oxide", "nominal_atomic_percent": {"Hf": 19.89, "La": 13.14, "O": 64.48, "Si": 2.49}, "how_its_cells_were_made": "The learned potential PET-MAD-S 1.6 cooled 6 melts of about 100 atoms (starting temperature 4300 to 4500 K) at 95 to 99 K/ps, with its pressure corrected to DFT's, to 45% of their starting temperature, and then to 300 K in a few ps. VASP, in r²SCAN+rVV10 without spin, then relaxed each glass's atoms and volume at 0 K. Springs kept the hot anions from pairing. So fast a quench leaves more disorder than a real glass has, and the composition may really crystallise or unmix.", "cell": "Number 2 of 6. One cell's values scatter about the glass's.", "atoms_in_the_cell": {"Hf": 20, "La": 12, "O": 64, "Si": 3}, "structure": {"method": "A learned potential's quench, last relaxed in r²SCAN+rVV10 by our DFT code.", "cubic_cell_side_angstrom": 11.091, "positions_angstrom": {"Hf": [[0.69, 9.15, 9.79], [6.22, 9.89, 1.03], [4.6, 4.81, 2.08], [4.88, 8.01, 7.83], [1.41, 2.19, 1.77], [5.96, 9.36, 4.45], [10.35, 5.69, 10.9], [2.43, 10.0, 6.2], [0.09, 4.27, 8.14], [5.06, 2.35, 11.05], [4.03, 6.4, 5.24], [7.65, 3.46, 1.55], [10.36, 10.5, 7.39], [0.35, 0.01, 3.92], [6.33, 3.75, 5.1], [2.67, 5.91, 10.82], [8.92, 8.37, 10.72], [8.25, 0.59, 3.73], [1.3, 5.11, 3.0], [6.35, 6.38, 10.34]], "La": [[0.7, 7.08, 5.9], [8.05, 6.62, 2.53], [3.07, 8.48, 2.61], [4.37, 4.38, 8.18], [7.98, 3.15, 8.39], [4.37, 1.14, 3.05], [9.88, 0.88, 0.08], [8.07, 6.79, 7.38], [9.64, 3.67, 4.82], [2.25, 2.77, 5.64], [2.21, 1.36, 9.41], [5.31, 0.71, 6.83]], "O": [[0.18, 0.0, 9.06], [10.11, 7.23, 4.14], [3.12, 7.97, 6.44], [5.88, 8.92, 6.44], [7.11, 7.99, 0.65], [4.55, 2.42, 4.98], [7.82, 4.74, 6.16], [7.46, 2.27, 4.54], [6.94, 10.99, 5.13], [0.96, 5.75, 1.08], [8.45, 1.67, 1.97], [3.49, 6.41, 1.55], [4.87, 7.69, 3.89], [2.28, 10.34, 10.7], [10.43, 9.72, 0.04], [5.34, 6.28, 6.79], [2.93, 0.63, 7.11], [7.7, 4.48, 3.39], [0.65, 2.25, 11.01], [4.84, 9.96, 2.66], [1.52, 9.45, 4.38], [3.97, 4.28, 11.08], [1.19, 5.29, 9.64], [10.69, 7.5, 9.82], [4.46, 2.13, 9.18], [2.29, 6.65, 4.03], [2.79, 3.85, 2.71], [9.86, 4.11, 9.58], [6.57, 4.98, 8.98], [7.73, 8.13, 4.53], [3.15, 4.86, 6.19], [5.08, 5.06, 4.04], [6.33, 5.42, 1.13], [0.57, 0.11, 6.04], [9.1, 4.69, 1.07], [5.58, 3.0, 2.0], [8.43, 6.49, 9.94], [9.99, 1.33, 4.44], [3.22, 1.76, 0.92], [0.84, 9.11, 7.66], [9.67, 9.93, 3.84], [3.73, 9.41, 8.78], [8.84, 9.26, 8.62], [4.54, 8.91, 0.29], [1.82, 3.18, 7.93], [0.66, 4.75, 4.93], [6.02, 3.02, 7.02], [7.85, 10.34, 10.68], [9.68, 7.26, 1.11], [6.32, 10.75, 8.59], [10.4, 5.88, 7.25], [6.51, 7.87, 8.96], [4.12, 10.38, 5.12], [9.72, 8.8, 6.2], [7.06, 2.82, 10.76], [2.28, 7.94, 10.51], [4.29, 6.48, 9.52], [8.77, 0.65, 8.44], [5.57, 0.58, 0.66], [10.06, 3.01, 7.07], [0.15, 3.5, 2.68], [2.02, 1.25, 3.68], [7.31, 10.13, 2.68], [0.22, 0.54, 1.97]], "Si": [[3.38, 9.2, 10.34], [7.81, 10.52, 9.02], [9.31, 8.56, 4.64]]}}, "density": {"method": "The volume that VASP's r²SCAN+rVV10 gave after the learned potential's quench.", "known_error": "It was 4% from the measured density (root mean square) in 45 oxide glasses and dense films.", "g_per_cm3": 7.72}, "thermal_conductivity": {"method": "Calculated by the harmonic theory of Allen and Feldman, in r²SCAN+rVV10 without spin, by our plane-wave PAW DFT code. That relaxed the cell's atoms again at its volume, to 0.003 eV/Å, and found its force constants by perturbation theory, at 500 eV and Γ. They were interpolated to 4×4×4 wavevectors, with the long-ranged forces of the Born charges. A mode's diffusivity sums its couplings to the others by the heat flux, and we gave that sum's delta function a Gaussian's standard deviation of 1 meV, which is four spacings of the lower half of the modes. The modes have Bose–Einstein statistics, and the structure is frozen at every temperature. Anharmonicity, the long free paths of sound waves, any electrons' heat and a film's interfaces are left out.", "known_error": "It usually reads low, and it failed its check on films. For about 55 bulk oxide glasses at room temperature, it gave a median 0.8 of the measured value, and 0.65 to 1.1 for eight in ten. About a quarter of those were measured as diffusivities, which we multiplied by our own heat capacities. For 19 oxide and nitride films the median was 0.8 too, but that range was 0.5 to 1.6, and it predicted the changes between one laboratory's films no better than assuming none. In–Zn and In–Ga–Zn oxides read 0.45 to 0.75, and no oxide of Hf or Zr could be checked. Other temperatures are nearly unchecked, and the cold values can be much lower still, as Si₃N₄'s was at 100 K.", "at_300_k_w_per_m_k": 0.718, "along_x_y_and_z_at_300_k_w_per_m_k": [0.742, 0.71, 0.7], "by_temperature_w_per_m_k": {"100 K": 0.383, "150 K": 0.513, "200 K": 0.607, "250 K": 0.672, "300 K": 0.718, "400 K": 0.773, "500 K": 0.803, "600 K": 0.821}}, "dielectric_response": {"method": "Perturbation theory in r²SCAN+rVV10 by our DFT code, on a shifted 2×2×2 mesh, with the ions' part from the harmonic modes at Γ. One soft mode can dominate that part in a cell.", "known_error": "These weren't themselves checked against measurements. In 356 oxide cells both constants were a median 2% above those of a method in VASP, whose static constant erred by about 25% against measured oxides. That one was 1.6 to 1.8 times too high for five of nine films with much La or Zr, and only 0.4 to 0.6 of the four highest measured constants, those of Nb₂O₅, SrTa₂O₆, LaLuO₃ and a bismuth borate.", "electronic_dielectric_constant": 4.13, "static_dielectric_constant": 22.0, "mean_born_charges_e": {"Hf": 4.86, "La": 4.19, "O": -2.46, "Si": 3.27}}, "run_times": ["r²SCAN+rVV10 relaxation, perturbation theory with a field and Allen–Feldman sums in our DFT code (99 atoms): 884 s on 16 vCPUs (AMD EPYC)."]}